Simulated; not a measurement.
{"formula": "TaPo2Cl6", "space_group": "P-1", "property": "orbital make-up of the electronic states", "method": {"name": "r²SCAN+rVV10, with Löwdin's projections of the states", "program": "our DFT code", "known_error": "In our tests on 61 crystals, our DFT code and VASP agreed within 0.05 eV on a centre and 1 point on a share nine times in ten, but another choice of orbitals often changes a share by 10 to 60% of itself, and typically moves a centre by 0.1 eV, or by 0.3 for an early metal's d and 0.7 for a metal's p."}, "notes": ["Our DFT code projects the states on free atoms' orbitals, made orthogonal by Löwdin's method, and our own script averages over energy, so counts and shares are approximate.", "A shell's centre is the mean energy of the middle 80% of its filled states, over all its element's atoms, and its marks are the means around their 10% and 90% points. Its count includes its share of the bonds, so a formally empty shell has one too.", "Energies are from the valence-band top, and states are counted down to −17 eV. A shell may have gaps between its marks, so its centre is a mean and needn't be a level. Weight in a distant band can pull a mark far out, and the centre too.", "The shares of the highest filled and the lowest empty state are means over any states that are degenerate with them. Those within 0.3 eV can differ, since a flatter band nearby can outweigh that state.", "The rest of the states lies in shells that aren't named, such as most elements' outer s, or in no orbital, as between the atoms. Most metals' empty p shells aren't projected on, so their neighbours' counts and shares take in part of that weight.", "These states are calculated without spin–orbit coupling, which would split Po 6p and Ta 5d, and could mix or swap the make-up of the band edges.", "The remaining notes are on the crystal's structure and ground state.", "Nearly all the compounds of Po from which the hull is built are copies of like elements' compounds, so a missing competing phase is likelier than usual.", "The ground state's two gaps alone don't show whether spin–orbit coupling has inverted the bands.", "Without spin–orbit coupling, the gap in r²SCAN+rVV10 of a compound of Pb, Bi or Po can be far wider than the real one, as it is in PbTe and Bi₂Te₃."], "caution": "The crystal's structure or ground state is in some doubt; see the notes after the results.", "structure": {"cell": {"a": 6.299, "b": 7.734, "c": 11.196, "alpha": 78.3, "beta": 76.75, "gamma": 92.22}, "sites": [["Ta", "2i", 0.2092, 0.1705, 0.1867], ["Po", "2i", 0.2391, 0.652, 0.5009], ["Po", "2i", 0.3849, 0.4016, 0.6863], ["Cl", "2i", 0.0914, 0.4574, 0.2055], ["Cl", "2i", 0.1536, 0.9519, 0.7176], ["Cl", "2i", 0.13, 0.2061, -0.0093], ["Cl", "2i", 0.2699, 0.1349, 0.3926], ["Cl", "2i", 0.3208, 0.885, 0.1776], ["Cl", "2i", 0.4388, 0.6958, 0.9017]], "relaxed_in": "r²SCAN+rVV10", "starting_structure": "a guess, made by putting other elements into another crystal's structure, with its cell estimated from like compounds, by learned potentials and a fit to DFT's volumes"}, "values": {"filled_shells": {"Ta 5d": {"electrons_per_atom": 3.2, "centre_eV": null, "lower_mark_eV": null, "upper_mark_eV": -3.3}, "Po 6p": {"electrons_per_atom": 3.6, "centre_eV": -2.5, "lower_mark_eV": -6.1, "upper_mark_eV": -0.5}, "Cl 3p": {"electrons_per_atom": 5.4, "centre_eV": -3.15, "lower_mark_eV": -5.0, "upper_mark_eV": -1.7}}, "shares_within_0.3_eV_of_the_valence_band_top_percent": {"Po 6p": 89, "Cl 3p": 7, "Ta 5d": 2, "the rest": 2}, "shares_within_0.3_eV_of_the_conduction_band_bottom_percent": {"Po 6p": 90, "Cl 3p": 5, "Ta 5d": 3, "the rest": 2}, "shares_of_the_highest_filled_state_percent": {"Po 6p": 90, "Cl 3p": 6, "Ta 5d": 2, "the rest": 2}, "shares_of_the_lowest_empty_state_percent": {"Po 6p": 91, "Ta 5d": 4, "Cl 3p": 3, "the rest": 2}}, "ground_state": {"method": "r²SCAN+rVV10", "program": "our DFT code", "energy_above_hull_meV_per_atom": 2, "magnetic_order": "none"}, "notes_on_the_results": {"notes": ["Part of Ta 5d lies far down, among the s bands, which pull its lower mark down to −13.6 eV, and can pull its centre too, which comes out at −5.22 eV, so neither is given as a value.", "The remaining notes are on the crystal's structure and ground state.", "The crystal's relaxation moved far from the starting structure."]}, "run_times": {"this_property": ["Our DFT code, r²SCAN+rVV10 single point with density of states (18 atoms, 60 k-points, 432-point k-mesh for the density of states): 2.7 min on 16 vCPUs (Intel Xeon)."]}}